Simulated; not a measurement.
{"formula": "ZrNi2Sn2", "space_group": "P4/nmm", "property": "relaxed structure and formation energy", "method": {"name": "r²SCAN", "program": "dft", "known_error": "On alloys and other crystals with few anions or none in our tests, it missed measured formation enthalpies by 0.05 eV per atom and volumes by 1.5% on average. Its competing phases and elements may have used any of our builds. Put on one zero, their energies agreed within 0.13 meV per atom in nine of ten, but about one magnetic run in fifty ended in another state."}, "notes": ["A learned potential took the relaxation's first steps, and DFT finished it. No distortion of lower symmetry was looked for, except any that an order of spins or orbitals brings, so the crystal may be unstable against one.", "The values with spin–orbit coupling rest on a further run, with no atom moved. All the others leave it out.", "The hull is built from a list of measured and predicted phases of these elements, in the same method. Most of those were relaxed by a learned potential and then loosely by DFT, which in a few left the potential's cell as it was.", "In our tests the cohesive energies of 22 transition metals missed by 0.4 eV per atom on average, and a compound carries its elements' errors in proportion.", "The states at the Fermi level are averaged over about 0.1 eV.", "A label such as Ni1 counts that element's sites, in the structure's order.", "The formation energy is relative to ω-Zr (lower in r²SCAN than its usual form), ferromagnetic fcc Ni and grey Sn.", "Our list of phases has no other structure of this formula, so none was compared.", "r²SCAN puts grey tin, the reference for Sn, about 0.1 eV per atom too far below white tin, the metal (against the real difference in Mehl et al., arXiv:2010.07168). So a metal's formation energy can be about 0.1 eV too high for each Sn atom, as our fit to measured intermetallics also finds, with a wide scatter. That changes its energy above the hull only where elemental Sn is a competing phase."], "structure": {"origin_choice": 2, "cell": {"a": 4.171, "c": 10.304}, "sites": [["Zr", "2c", 0.25, 0.25, 0.2232], ["Ni", "2a", 0.75, 0.25, 0], ["Ni", "2c", 0.25, 0.25, 0.637], ["Sn", "2b", 0.75, 0.25, 0.5], ["Sn", "2c", 0.25, 0.25, 0.8692]], "relaxed_in": "r²SCAN", "before_relaxation": {"source": "a guess, made by putting other elements into a known structure and scaling its cell", "space_group": "P4/nmm", "origin_choice": 2, "cell": {"a": 4.263, "c": 9.687}, "sites": [["Zr", "2c", 0.25, 0.25, 0.2328], ["Ni", "2a", 0.75, 0.25, 0], ["Ni", "2c", 0.25, 0.25, 0.6267], ["Sn", "2b", 0.75, 0.25, 0.5], ["Sn", "2c", 0.25, 0.25, 0.8745]]}}, "values": {"formation_energy_eV_per_atom": -0.249, "energy_above_hull_meV_per_atom": 287, "cohesive_energy_eV_per_atom": 4.55, "band_gap_eV": 0.0, "states_at_fermi_level_per_eV_per_atom": 0.41, "unenhanced_sommerfeld_coefficient_mJ_per_K2_per_mol_of_atoms": 0.97, "density_g_per_cm3": 8.26, "volume_Å3_per_atom": 17.93, "magnetic_order": "none", "formation_energy_with_spin_orbit_eV_per_atom": -0.248, "band_gap_with_spin_orbit_eV": 0.0, "states_at_fermi_level_with_spin_orbit_per_eV_per_atom": 0.41, "dimensions_of_bonding": 3, "is_polar": false, "nearest_neighbours_Å": {"Ni–Sn": 2.39, "Zr–Sn": 3.1}, "neighbours": {"Zr": "8 Sn (4 at 3.10 and 4 at 3.53 Å) and 8 Ni (4 at 3.10 and 4 at 3.28 Å)", "Ni1": "4 Sn at 2.48 Å, 4 Ni at 2.95 Å and 4 Zr at 3.10 Å [distorted cuboctahedron]", "Ni2": "5 Sn (1 at 2.39 and 4 at 2.52 Å) and 4 Zr at 3.28 Å", "Sn1": "4 Ni at 2.52 Å, 4 Sn at 2.95 Å and 4 Zr at 3.53 Å [distorted cuboctahedron]", "Sn2": "5 Ni (1 at 2.39 and 4 at 2.48 Å) and 4 Zr at 3.10 Å"}, "lowest_mixture_of_other_formulas": [{"formula": "ZrNiSn", "space_group": "F-43m", "share_of_atoms": 0.6, "formation_energy_eV_per_atom": -0.754, "structure_is_from": "the Materials Project"}, {"formula": "NiSn", "space_group": "P6_3/mmc", "share_of_atoms": 0.4, "formation_energy_eV_per_atom": -0.21}], "energy_above_that_mixture_meV_per_atom": 287}, "notes_on_the_results": {"notes": ["No lower state came from starting with parallel or opposed spins."]}, "run_times": {"relaxation_and_ground_state": ["The learned potential PET-OMat, first guess at the structure, which DFT may not use (10 atoms): 11 s on 4 vCPUs (AMD EPYC).", "r²SCAN single point, 9 runs (10 atoms): from 9 s (200 k-points, light settings) to 21 s (196 k-points, spin-polarised, light settings) on 4 vCPUs (AMD EPYC), summing to 2.2 min.", "r²SCAN single point, 3 runs (20 atoms, spin-polarised, light settings): from 11 s (98 k-points) to 21 s (108 k-points) on 16 vCPUs (AMD EPYC), summing to 47 s.", "r²SCAN relaxation (10 atoms, 200 k-points, 5 steps): 20 s on 4 vCPUs (AMD EPYC).", "r²SCAN single point with band energies (10 atoms, 256 k-points, bands at 126 k-points): 9 s on 16 vCPUs (AMD EPYC).", "r²SCAN single point with density of states (10 atoms, 147 k-points, 1,176-point k-mesh for the density of states): 13 s on 4 vCPUs (AMD EPYC).", "r²SCAN+SOC single point with density of states (10 atoms, 147 k-points, 1,176-point k-mesh for the density of states): 26 s on 16 vCPUs (AMD EPYC).", "Together these used 34 vCPU-minutes."]}}